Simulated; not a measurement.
{"formula": "Cs2LiScCl6", "space_group": "R-3m", "property": "point defect", "of": {"defect": "Mg on Li's site"}, "method": {"name": "HSE06 supercell at one k-point, with the atoms held where r²SCAN+rVV10 left them after a search in PBEsol, and corrected for its size", "program": "VASP 6.6.1, with our DFT code for the band gap and the permittivities, and pydefect 0.10.1 for the correction"}, "notes": ["Charges from +1 to −1 were calculated, in a supercell of 60 atoms whose images lie 12.5 Å apart. There, at one mean-value k-point, away from Γ, VASP relaxed nine defect structures with PBEsol, and then, with r²SCAN+rVV10, the best at each charge that the defect held. A relaxation stops, often at its first step in the second functional, once it is predicted to gain under 4 meV more in the first or 8 meV in the second, and that gain is counted. One that runs out of steps may have up to 50 meV left. The size correction (after Kumagai and Oba) uses a static permittivity of 7.4 to 8.5 by axis.", "Only the nearest neighbours are listed, so longer bonds may be left out.", "The remaining notes are on the crystal's structure and ground state.", "The gap of a halide in r²SCAN+rVV10 is typically 25 to 35% too narrow, by our tests."], "caution": "Some of these results are doubtful; see the notes after them.", "values": {"host_band_gap_eV": 5.41, "stable_charges": [1, 0], "further_charges_may_be_stable": true, "transition_levels": [{"charges": "+1/0", "above_valence_band_eV": null, "below_conduction_band_eV": null}]}, "structure": {"cell": {"a": 7.224, "c": 35.647}, "sites": [["Cs", "6c", 0, 0, 0.1261], ["Cs", "6c", 0, 0, 0.2893], ["Li", "6c", 0, 0, 0.4109], ["Sc", "3a", 0, 0, 0], ["Sc", "3b", 0, 0, 0.5], ["Cl", "18h", 0.1588, 0.8412, 0.4583], ["Cl", "18h", 0.1627, 0.8373, 0.0401]], "relaxed_in": "r²SCAN+rVV10", "starting_structure": "a measured one from the Crystallography Open Database"}, "ground_state": {"method": "r²SCAN+rVV10", "program": "our DFT code", "energy_above_hull_meV_per_atom": 0, "magnetic_order": "none"}, "notes_on_the_results": {"notes": ["VASP then ran HSE06 on two of the defect's structures and on the perfect cell, with the atoms held. Those are the states that were stable in r²SCAN or might become so, and the hybrid hasn't tested any other charge. The valence-band top is the perfect cell's highest level, moved by r²SCAN's step from its k-point to the true top, and the gap of 5.4 eV is HSE06's by our DFT code.", "As the Fermi level rises through the gap, the defect's charge goes from +1 to 0. (+1/0) isn't settled: at a charge of 0, the study in r²SCAN, with self-interaction taken out, traps its electron, and the hybrid binds it less than that study does, and by under 0.6 eV if at all, on a structure from that study. It isn't known whether the defect can turn negative.", "Counting from the valence-band top, the study from r²SCAN+rVV10's energies, in the same gap, has (+1/0) at 4.17 eV. That study's energy at a charge of 0 isn't plain r²SCAN's, whose self-interaction tends to spread a carrier. The trapped electron's energy is taken from its orbital, as calculated in the same structure without that carrier.", "At a charge of +1, it has 6 Cl at 2.45 to 2.54 Å, where Li had 6 Cl at 2.52 to 2.61 Å.", "With self-interaction taken out, the study in r²SCAN traps an electron 1.24 eV from the conduction-band bottom, at a charge of 0. Methods can differ by half an eV or more on such a carrier, even on one structure.", "At a charge of −1 the extra electrons spread widely from each of the search's usual starting structures that settled in PBEsol, whose conduction band lies too low. A DX centre isn't ruled out.", "These further numbers aren't settled. A state at a charge of 0 isn't counted, since a carrier is bound less than in r²SCAN with its self-interaction taken out. If it is counted, then by HSE06's own states, at +1 and 0, (+1/0) lies 0.50 eV below the conduction-band bottom.", "No starting structure put a second electron into the first one's distortion, so a state with two may lie lower than any here, which would deepen its level or add one.", "HSE06 often makes so wide a gap too narrow, by a few tenths of an eV or, in the widest, by over 2 eV, so levels may lie further from one edge or both than is given, and one just inside the true gap may be missed."], "on_the_method": {"known_error": "Twenty donors' levels were 0.13 eV from measured ones on average, but the eight deeper than 0.1 eV were 0.3 off and the worst 1.2."}}, "run_times": {"this_property": ["Our DFT code, r²SCAN single point, 2 runs (20 atoms): 8 s (25 k-points) and 22 s (108 k-points) on 4 vCPUs (AMD EPYC).", "Our DFT code, r²SCAN single point with band energies (20 atoms, 25 k-points, bands at 26 k-points): 11 s on 16 vCPUs (AMD EPYC).", "Our DFT code, r²SCAN single point with band energies (20 atoms, 25 k-points, bands at 3 k-points): 10 s on 4 vCPUs (AMD EPYC).", "Our DFT code, HSE06 single point (20 atoms, 16 k-points): 31 s on 16 vCPUs (AMD EPYC).", "Our DFT code, r²SCAN single point with band energies (20 atoms, 32 k-points, bands at 4 k-points): 24 s on 4 vCPUs (Intel Xeon).", "Our DFT code, r²SCAN DFPT Γ-point phonons, permittivity and Born charges with their ground state (20 atoms, 25 k-points, further k-points of its own for the field's response): 31 s on 16 vCPUs (AMD EPYC).", "pydefect, finite-size charge corrections, 15 runs: 2 to 3 s each on 4 vCPUs (AMD EPYC), summing to 43 s.", "Its runs, timed or not, include those on the perfect crystal, and the semilocal search for the defect's structures."]}}